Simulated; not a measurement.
{"material": "Fd-3m ZrMo₂(110) on P6₃/mcm Hf₅Si₃(10-10)", "family": "joints between two conductors", "design": {"substrate": "Hf5Si3", "film": "ZrMo2", "fit": 1}, "method": "One abrupt interface between two stoichiometric slabs in vacuum, at 0 K, with the film strained to the substrate. Indices are on the axes of each space group's standard setting. Each crystal was relaxed beforehand in r²SCAN+rVV10 in VASP. The learned potential PET-MAD ranked its faces and endings, and with D3 chose the arrangement, and but for magnetic metals and some other magnets set the film's thinning and inner displacements and each slab's far face, which DFT holds as they are. r²SCAN+rVV10 in our DFT code (PAW, 480 eV, dipole correction) relaxed up to 6 Å on each side of the interface, and the same atoms of each slab alone, for up to three pairs of endings. The values are those of the pair with the highest work of separation less the cost of its two cuts, which is the potential's less what the bare slabs gain in DFT.", "check_against_measurements": {"summary": "The works were compared with published values for 30 pairs. The 6 pairs of solid elements, whose values rest on estimated surface energies, were 0.27 J/m² off (root mean square), but the 24 of a metal on a carbide, nitride or boride, mostly measured as liquid drops and then raised by 28% (the median by which the solid metals' calculated surface energies exceed their liquids' measured surface tensions), were 1.3 J/m² too high on average, and their differences hardly beat predicting none (1.15 against 1.26 J/m²). The work functions of 41 faces, nearly all of elements, were 0.31 eV off, and 0.11 eV too low on average. Works between other compounds, and the distance, are unchecked. About a fifth of the library was added after this comparison: most of its magnets, ordered alloys and semimetals, every crystal of over 24 atoms, and those with Pr, Nd or a noble gas.", "properties": {"work of separation": {"bar": "missed, with an error in a change of 1.18 J/m², against a bar of 0.45 and 1.44 for predicting no change", "least_change_taken_as_resolved": "1.45 J/m²"}, "contact potential": {"bar": "missed, with an error in a change of 0.41 eV, against a bar of 0.30 and 0.82 for predicting no change", "least_change_taken_as_resolved": "0.45 eV"}}}, "warnings": ["Nothing tests how far the two crystals would react in time, or whether this interface could be grown. Other faces, endings or oxygen contents can give very different values."], "substrate": {"formula": "Hf5Si3", "space_group": "P6_3/mcm", "lattice_lengths_A": [7.846, 7.846, 5.456], "face": "(10-10)", "cells_in_the_ending": 1, "outer_planes_before_relaxing": "Hf₂, Hf₂ at 0.5 Å, Si₂ at 0.9 Å, Si₂ at 2.4 Å", "on_the_relaxed_bare_face": "each element's outermost atom lies at a depth of 0.0 Å for Hf and 0.6 Å for Si", "bare_work_function_eV": 3.79}, "film": {"formula": "ZrMo2", "space_group": "Fd-3m", "lattice_lengths_A": [7.587, 7.587, 7.587], "face": "(110)", "cells_in_the_ending": 1, "outer_planes_before_relaxing": "Mo₂, Zr₂Mo₂ at 1.3 Å, Mo₂ at 2.7 Å", "on_the_relaxed_bare_face": "each element's outermost atom lies at a depth of 0.0 Å for Mo and 1.2 Å for Zr", "note": "The lattice lengths are the unstrained crystal's, and the bare levels the strained film's.", "bare_work_function_eV": 3.91}, "fit": "1 cell of ZrMo₂(110) on 1 of Hf₅Si₃(10-10), with [1-10] along [0001], in 42.8 Å² and 62 atoms; the film is strained by +3.4% and +1.7% in the plane and −2.4% along its normal", "values": {"work_of_separation_J_per_m2": 5.56, "shortest_distance_across_A": 2.45, "contact_potential_eV": 0.12}, "standard_errors": {}, "definitions": {"work_of_separation_J_per_m2": "The energy to part the interface into two relaxed slabs, with the film still strained.", "shortest_distance_across_A": "The shortest distance between an atom of the substrate and one of the film.", "contact_potential_eV": "The film's work function less the substrate's, on the bare faces that join."}, "search": ["the learned potential PET-MAD, with D3's dispersion, relaxed 72 placings of 9 pairs of endings, and has a work of separation of 5.56 J/m² for this one", "Hf₅Si₃ ends, before relaxing and in one cell of its face, in Hf₂, Hf₂ at 0.5 Å, Si₂ at 0.9 Å, Si₂ at 2.4 Å", "ZrMo₂ ends, before relaxing and in one cell of its face, in Mo₂, Zr₂Mo₂ at 1.3 Å, Mo₂ at 2.7 Å"], "other_endings": ["in the same DFT with Hf₅Si₃ ending in Hf₂Si₂, Hf₂ at 1.7 Å, Hf₂ at 2.3 Å, Si₂ at 2.7 Å and ZrMo₂ ending in Zr₂Mo₂, Mo₂ at 1.3 Å, Zr₂Mo₂ at 2.7 Å, which ranks 0.47 J/m² behind: contact potential +0.05 eV and work of separation 5.05 J/m², with a bare work function of 3.83 eV for Hf₅Si₃, a bare work function of 3.87 eV for ZrMo₂ and Mo–Si nearest across (its joined cell's furthest atom, of Mo, moved 0.15 Å)", "in the same DFT with Hf₅Si₃ ending in Si₂, Hf₂ at 0.4 Å, Hf₂ at 0.9 Å, Hf₂Si₂ at 2.7 Å and ZrMo₂ ending in Mo, Zr₂Mo₂ at 1.3 Å, Mo₂ at 2.7 Å (the cut goes through a plane of Mo₂, and leaves it partly filled, with Mo), which ranks 1.00 J/m² behind: contact potential −0.41 eV and work of separation 4.47 J/m², with a bare work function of 4.51 eV for Hf₅Si₃, a bare work function of 4.10 eV for ZrMo₂ and Mo–Si nearest across (its joined cell's furthest atom, of Hf, moved 0.64 Å)"], "bonding": "shortest distance across 2.45 Å (Mo–Si, the film's atom first); contacts within 1.17 times their covalent radii and 0.7 Å of both atoms' shortest: Mo–Si 4.7 per nm² at 2.45 Å, Mo–Hf 23.4 per nm² at 2.98–3.15 Å, Zr–Hf 14.0 per nm² at 3.21–3.39 Å", "structure": {"cell_A": [[5.456, 0.0, 0.0], [0.0, 7.846, 0.0], [0.0, 0.0, 38.4]], "symbols": "Hf Hf Si Si Hf Hf Hf Hf Si Si Si Si Hf Hf Hf Hf Hf Hf Si Si Hf Hf Hf Hf Si Si Si Si Hf Hf Hf Hf Zr Zr Mo Mo Mo Mo Zr Zr Mo Mo Mo Mo Zr Zr Mo Mo Mo Mo Zr Zr Mo Mo Mo Mo Zr Zr Mo Mo Mo Mo", "substrate_atoms": 32, "positions_from_the_learned_potential_A": [[4.09, 5.98, 6.95], [1.37, 1.87, 6.95], [4.1, 0.87, 6.87], [1.36, 6.98, 6.87], [4.09, 2.94, 8.52], [1.36, 4.9, 8.52], [5.46, 0.0, 9.13], [2.73, 0.0, 9.13], [1.37, 2.39, 9.52], [4.09, 5.46, 9.52], [4.09, 1.54, 10.99], [1.37, 6.3, 10.99], [5.46, 3.92, 11.39], [2.73, 3.92, 11.39], [1.36, 0.99, 11.93], [4.09, 6.86, 11.93], [4.09, 1.98, 13.65], [1.36, 5.86, 13.65], [4.09, 4.78, 13.65], [1.36, 3.06, 13.65], [4.09, 6.89, 15.32], [1.36, 0.96, 15.32], [0.0, 3.92, 15.87], [2.73, 3.92, 15.88], [1.37, 6.32, 16.33], [4.09, 1.53, 16.33], [4.09, 5.48, 17.65], [1.37, 2.37, 17.65], [0.0, 0.0, 18.29], [2.73, 0.0, 18.29], [1.37, 4.86, 18.76], [4.1, 2.99, 18.76], [1.36, 6.8, 31.53], [4.1, 1.03, 31.53], [0.01, 3.91, 31.42], [2.74, 3.92, 31.52], [4.08, 5.87, 30.47], [1.39, 1.96, 30.47], [4.08, 2.96, 29.07], [1.37, 4.88, 29.07], [2.73, 7.84, 29.13], [5.45, 7.84, 29.13], [1.36, 1.94, 27.78], [4.09, 5.89, 27.78], [1.36, 6.86, 26.49], [4.09, 0.97, 26.49], [5.45, 3.91, 26.49], [2.72, 3.92, 26.49], [4.09, 5.88, 25.18], [1.36, 1.95, 25.18], [4.09, 2.92, 23.9], [1.36, 4.91, 23.9], [2.73, 7.84, 23.86], [5.45, 7.84, 23.86], [1.36, 1.95, 22.61], [4.09, 5.88, 22.61], [1.37, 6.87, 21.25], [4.09, 0.97, 21.25], [0.0, 3.92, 21.34], [2.73, 3.92, 21.33], [4.1, 5.87, 20.06], [1.37, 1.98, 20.05]], "relaxed_positions_A": [[4.09, 5.98, 6.95], [1.37, 1.87, 6.95], [4.1, 0.87, 6.87], [1.36, 6.98, 6.87], [4.09, 2.94, 8.52], [1.36, 4.9, 8.52], [5.46, 0.0, 9.13], [2.73, 0.0, 9.13], [1.37, 2.39, 9.52], [4.09, 5.46, 9.52], [4.09, 1.54, 10.99], [1.37, 6.3, 10.99], [5.46, 3.92, 11.39], [2.73, 3.92, 11.39], [1.36, 0.99, 11.93], [4.09, 6.86, 11.93], [4.09, 1.98, 13.65], [1.36, 5.86, 13.65], [4.09, 4.78, 13.65], [1.36, 3.06, 13.65], [4.09, 6.88, 15.31], [1.36, 0.97, 15.31], [0.0, 3.92, 15.88], [2.73, 3.92, 15.88], [1.36, 6.33, 16.34], [4.09, 1.52, 16.34], [4.09, 5.47, 17.66], [1.36, 2.37, 17.66], [0.0, -0.0, 18.35], [2.73, -0.0, 18.35], [1.36, 4.87, 18.78], [4.09, 2.98, 18.78], [1.37, 6.81, 31.59], [4.11, 1.04, 31.59], [0.02, 3.92, 31.49], [2.74, 3.93, 31.59], [4.08, 5.87, 30.53], [1.39, 1.97, 30.53], [4.09, 2.96, 29.13], [1.38, 4.88, 29.13], [2.73, 7.84, 29.2], [5.46, 7.84, 29.19], [1.36, 1.95, 27.85], [4.1, 5.89, 27.85], [1.36, 6.87, 26.55], [4.09, 0.97, 26.55], [5.46, 3.92, 26.55], [2.73, 3.92, 26.55], [4.09, 5.88, 25.24], [1.37, 1.96, 25.24], [4.09, 2.95, 23.95], [1.36, 4.89, 23.95], [2.73, 7.84, 23.94], [5.46, 7.84, 23.94], [1.36, 1.95, 22.66], [4.09, 5.89, 22.66], [1.36, 6.87, 21.29], [4.09, 0.97, 21.29], [0.0, 3.92, 21.35], [2.73, 3.92, 21.35], [4.09, 5.84, 20.09], [1.36, 2.0, 20.09]], "largest_force_eV_per_A": 0.008}, "run_times": ["structure search with the learned potential PET-MAD and D3 (62 atoms): 185 s on 16 vCPUs (AMD EPYC).", "r²SCAN+rVV10 relaxation of a slab in our DFT code, 9 runs (30 to 62 atoms): 40 to 288 s each on 16 vCPUs (AMD EPYC, Intel Xeon).", "r²SCAN+rVV10 single point of a slab in our DFT code, 9 runs (30 to 62 atoms): 32 to 292 s each on 16 vCPUs (AMD EPYC, Intel Xeon)."]}